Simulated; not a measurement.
{"formula": "CdZnS2", "space_group": "I-42d", "property": "Seebeck coefficient against doping and temperature", "of": {"carriers": "holes"}, "method": {"name": "Boltzmann equation at a constant relaxation time, on HSE06's bands with spin–orbit coupling, as our own script fitted them to its levels and r²SCAN's", "program": "The DFT code and BoltzTraP2 26.3.1", "known_error": "In our only tests with gaps over 1 eV in r²SCAN, on three oxides and TiCoSb, whose gaps reach 2.2 eV, it fell short of all 14 measured coefficients, typically by a third."}, "notes": ["BoltzTraP2 interpolated the bands from 191 k-points that symmetry leaves distinct, and misses further points near the edges by about 1 meV.", "Each mass is that of one parabolic band with as many holes and the same conductivity or Seebeck coefficient.", "The values without an axis are for grains of all orientations side by side.", "While one sign of carrier conducts, the coefficient depends on how the relaxation time changes with energy, and not on its length. The second set of values has scattering in proportion to the density of states, which in doped crystals missed measurements by more, nearly always falling short, and sometimes had the wrong sign.", "Doping only moves the Fermi level in the static crystal's bands, which is crude at 10²¹ per cm³. Phonon drag and polarons are left out, and whether the crystal can be so doped or so heated isn't calculated.", "The remaining notes are on the crystal's structure and ground state.", "The gap in r²SCAN is typically 20 to 30% too narrow, by our tests."], "caution": "Some of these results are doubtful; see the notes after them.", "values": {"net_doping_per_cm3": [1e+18, 1e+19, 1e+20, 1e+21], "seebeck_coefficient_microvolt_per_K": {"300 K": [562, 366, 192, 67], "600 K": [678, 480, 288, 121], "900 K": [737, 539, 343, 162]}, "seebeck_coefficient_with_scattering_by_density_of_states_microvolt_per_K": {"300 K": [459, 268, 117, 42], "600 K": [593, 396, 213, 80], "900 K": [664, 466, 274, 113]}, "seebeck_coefficient_by_axis_microvolt_per_K": {"a": {"300 K": [563, 368, 192, 66], "600 K": [678, 480, 288, 121], "900 K": [737, 539, 343, 162]}, "c": {"300 K": [558, 364, 191, 67], "600 K": [677, 480, 287, 122], "900 K": [737, 539, 343, 162]}}, "conductivity_over_relaxation_time_1e18_per_ohm_m_s": {"300 K": [0.033, 0.33, 3.2, 31], "600 K": [0.032, 0.32, 3.2, 31], "900 K": [0.031, 0.31, 3.1, 30]}, "conductivity_over_relaxation_time_by_axis_1e18_per_ohm_m_s": {"a": {"300 K": [0.033, 0.33, 3.2, 31], "600 K": [0.031, 0.31, 3.1, 31], "900 K": [0.031, 0.31, 3.1, 30]}, "c": {"300 K": [0.034, 0.34, 3.3, 32], "600 K": [0.033, 0.32, 3.2, 31], "900 K": [0.032, 0.32, 3.2, 31]}}, "fermi_level_below_the_valence_band_top_eV": {"300 K": [-0.09, -0.03, 0.04, 0.19], "600 K": [-0.26, -0.14, -0.01, 0.17], "900 K": [-0.45, -0.27, -0.08, 0.15]}, "conductivity_mass_in_electron_masses": {"300 K": [0.85, 0.85, 0.87, 0.9], "600 K": [0.89, 0.89, 0.89, 0.91], "900 K": [0.91, 0.91, 0.91, 0.93]}, "seebeck_mass_in_electron_masses": {"300 K": [1.7, 1.7, 1.9, 2.3], "600 K": [2.1, 2.1, 2.1, 2.3], "900 K": [2.2, 2.2, 2.2, 2.3]}, "highest_power_factor_over_relaxation_time_1e10_W_per_m_K2_s": {"300 K": 15, "600 K": 46, "900 K": 79}, "doping_at_that_power_factor_per_cm3": {"300 K": 5e+20, "600 K": 9e+20, "900 K": 1e+21}, "seebeck_coefficient_at_that_power_factor_microvolt_per_K": {"300 K": 101, "600 K": 126, "900 K": 162}, "gap_of_these_bands_eV": 2.58}, "structure": {"cell": {"a": 5.661, "c": 11.116}, "sites": [["Cd", "4a", 0, 0, 0], ["Zn", "4b", 0, 0, 0.5], ["S", "8d", 0.2803, 0.25, 0.125]], "relaxed_in": "r²SCAN", "starting_structure": "a calculated one from the Alexandria database"}, "ground_state": {"method": "r²SCAN", "program": "dft", "energy_above_hull_meV_per_atom": 8, "magnetic_order": "none"}, "notes_on_the_results": {"notes": ["The bands are r²SCAN's, corrected by a fit to HSE06's own levels at 42 k-points. Near the edges the fit misses a point that is left out of it by about 3 meV, on average.", "The bands have a gap of 2.58 eV, against a gap of 1.97 eV in r²SCAN with spin–orbit coupling.", "Within 0.3 eV of their top, the valence bands have maxima at Γ (one valley), at Γ (one valley, 0.02 eV lower) and at Γ (one valley, 0.08 eV lower).", "The highest power factor is sought among the dopings of 10¹⁷ to 10²¹ per cm³ that give the coefficient the carriers' own sign, and leave the Fermi level within 0.5 eV of the gap. At 900 K it is still rising at one of those limits."]}, "run_times": {"this_property": ["r²SCAN+SOC single point with band energies, 3 runs (8 atoms, 75 k-points): from 12 s (bands at 30 k-points) to 24 s (bands at 94 k-points) on 16 vCPUs (AMD EPYC), summing to 59 s.", "r²SCAN+SOC single point with band energies, 2 runs (8 atoms, 75 k-points): 18 s (bands at 3 k-points) and 18 s (bands at 6 k-points) on 4 vCPUs (AMD EPYC).", "Gaussian-process model of a hybrid's correction to the bands, 3 runs: 1 to 2 s each on 4 vCPUs (AMD EPYC), summing to 4 s.", "HSE06+SOC single point with band energies, 2 runs (8 atoms, 3×3×3 k-mesh, light settings): 75 s (bands at 16 k-points) and 80 s (bands at 20 k-points) on 16 vCPUs (AMD EPYC).", "BoltzTraP2, band interpolation and Boltzmann transport (8 atoms, 12 bands, 191 irreducible k-points): 5 s on 4 vCPUs (AMD EPYC).", "BoltzTraP2, band interpolation and search for valleys (8 atoms, 12 bands, 191 irreducible k-points): 3 s on 4 vCPUs (AMD EPYC).", "Together these used 60 vCPU-minutes."]}}